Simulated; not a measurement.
{"formula": "TmPdAs", "space_group": "Pnma", "property": "barrier to an atom's migration", "of": {"atom": "As", "mechanism": "interstitial", "path": "the easiest that leads in all three directions"}, "method": {"name": "r²SCAN in a supercell, on paths from nudged elastic bands in the learned potential PET-OMat", "program": "Our DFT code, with UPET 0.3.1 and ASE 3.30 for the paths", "known_error": ""}, "notes": ["The barrier is the least energy, above the lowest form of one isolated interstitial, at which the hops that were found join into one network in three directions. The energy to make the interstitial, its binding to other defects, and zero-point motion are left out.", "The potential's own figures, the hops' lengths and the size corrections come from structures that the learned potential PET-OMat relaxed and DFT didn't. The potential was trained on PBE.", "Each energy has its own size correction, for the strain between the defect and its periodic copies, which the potential finds in a cell of 288 atoms.", "The limiting hop is that of DFT's path, and needn't be the one that sets the potential's own barrier.", "The search follows a limited number of forms and hops, and can miss a lower path.", "Fixed settings of the search for hops, unless a run says otherwise: BFGS relaxes the defect's forms to 0.015 eV/Å or for 150 steps, whichever comes first. Each hop is first relaxed halfway along, in up to 5 of the roomiest ways past the atoms in between. Only hops that may bear on a barrier, and a few more, get a band, by one of those ways. Another way gets one only if its middle lies below that band's top, so a lower way can be missed. A band starts with 5 to 9 images between its ends, and has springs of 1 eV/Å² and the improved tangent. FIRE moves it to 0.3 eV/Å or for 25 steps, and then, with its top image climbing and looser limits for the others, to 0.04 eV/Å or for 80 steps. A band that passes a resting place is split there. A top image that hasn't settled is then moved on its own, by BFGS. A hop is given up if its ends relax to other places, if over 0.12 eV/Å is left on its top image, or if an atom jumps over 2.2 Å between images. In a larger cell BFGS relaxes each form and saddle to 0.01 eV/Å or for 110 steps, with a saddle kept from moving along its unstable mode, or along its band if none is found. It counts as lost there if its fastest atom's distance to one of its 4 nearest neighbours changes by over 0.3 Å. Any band still running 120 minutes into the search is stopped, and so is any relaxation at 180 minutes.", "Fixed settings of the denser bands in PET-OMat: up to 12 hops that still have no saddle, and may decide the easiest path or the barrier that was asked for, get such bands from two starts, and keep the lower. Those have 7 to 35 images between their ends, whatever number the run has set, and springs of 5 eV/Å². FIRE moves them whole for up to 250 steps, and only then do their top images climb, by BFGS. They are given up 220 minutes into the search, and in this potential the search's other two limits on time are 180 minutes longer than usual.", "Fixed settings of DFT's correction of a hop: it takes up to 10 quasi-Newton steps, which start from the potential's force constants and move no atom over 0.2 Å. They end once the next is predicted to change the energy by under 0.02 eV, or 0.06 after the last that is allowed, and that change is added. A saddle whose first forces reach 0.15 eV/Å (rms) is also tested by a step off it, if any step is left.", "The remaining notes are on the crystal's structure and ground state.", "Tm is calculated as trivalent, with its 4f electrons held in the core, so their moment and levels are left out. Its PAW file is pslibrary's, regenerated with an added f projector that was set by agreement with VASP."], "caution": "Some of these results are doubtful; see the notes after them.", "structure": {"cell": {"a": 6.972, "b": 4.054, "c": 7.869}, "sites": [["Tm", "4c", 0.035, 0.25, 0.1924], ["Pd", "4c", 0.1399, 0.25, 0.5634], ["As", "4c", 0.2426, 0.25, 0.8791]], "relaxed_in": "r²SCAN", "starting_structure": "a calculated one from the Materials Project"}, "values": {"barrier_in_all_three_directions_eV": 1.14, "hops_calculated_in_DFT": [{"between": "form A and form A", "atoms_move_in_step": false, "atoms_move_by_Å": [3.35, 1.42, 0.9], "saddle_above_the_lowest_form_eV": 1.12}, {"between": "form A and form A", "atoms_move_by_Å": [2.43, 0.9, 0.9], "saddle_above_the_lowest_form_eV": 1.14}, {"between": "form A and form B", "atoms_move_by_Å": [2.49, 1.42, 0.88], "saddle_above_the_lowest_form_eV": 1.24}], "neighbours_of_the_atom_that_moves_farthest": {"at_the_limiting_saddle": "2 Pd at 2.34 Å, 2 As at 2.57 Å and 2 Tm at 2.69 Å", "nearest_other_atom_there": "Pd at 3.23 Å", "nearest_Pd_there_had_they_not_moved": "1.48 to 1.51 Å"}, "size_correction_in_the_barrier_eV": -0.11, "by_the_learned_potential_alone": {"barrier_in_all_three_directions_eV": 1.09, "energies_along_the_limiting_hop_without_size_correction_eV": [0.0, 0.28, 0.81, 1.11, 0.86, 0.32, 0.0], "limiting_hop_bows_by_Å": 0.0}}, "ground_state": {"method": "r²SCAN", "program": "our DFT code", "energy_above_hull_meV_per_atom": 8, "magnetic_order_without_4f_moments": "none"}, "notes_on_the_results": {"notes": ["The supercell has 48 atoms and repeats every 10.5 Å, with the crystal's lattice held. The interstitial is neutral, since the crystal comes out as a metal. If the real one has a gap, its interstitial may be charged, and have another barrier.", "As the potential relaxes it, without DFT, the interstitial can rest in several forms. Form A is a pair of As atoms 2.31 Å apart, in place of one on a site of As. Form B, which is 0.50 eV higher, is a pair of As atoms 2.36 Å apart, in place of one on a site of As.", "On the potential's interstitial and saddle, r²SCAN found forces of 0.12 eV/Å (rms). Relaxing them in r²SCAN moved atoms by up to 0.17 Å. That took 1 step for the interstitial and 1 step for the saddle.", "Of 15 candidate hops, the potential has a finished band for 11. The search dropped 2 of the 15 beforehand, for lying over about 5 eV halfway or for sliding to another resting place. With no correction for the cell's size, it has the limiting hop's top at 1.11 eV. The lowest hops that this calculation left to the potential are one from form A to form B, in which 2 atoms move together, by 1.46 and 0.97 Å, with its top at 0.65 eV; one from form B to form B, in which 3 atoms move together, by 2.58, 1.50 and 0.88 Å, at 1.15 eV. Those with no finished band include one from form A to form B, in which 3 atoms move, by 3.71, 1.50 and 1.42 Å, whose roughly relaxed middle lies at 1.41 eV.", "The easiest path, which crosses the crystal in the bc plane, takes 1.12 eV, by a calculation that rests partly on structures which only the potential relaxed.", "To the potential this lattice is squeezed, with a mean pressure of 2.4 GPa, which can shift its own values.", "In the supercell the potential has 1.11 eV for the saddle that limits its own easiest path, and on the same structures, with no atom moved, a second potential, MACE-MPA-0, has 0.76 eV.", "The remaining notes are on the crystal's structure and ground state.", "Learned potentials relaxed some other structures of this formula and put them higher, and DFT didn't calculate them, so one may still be lower.", "The ground state's bands, in r²SCAN, touch or overlap only slightly, and that functional can close a real gap."]}, "run_times": {"this_property": ["The learned potential PET-OMat, relaxations and nudged elastic bands for an interstitial's hops, then single points of the smaller cell in MACE-MPA-0 (49 atoms, at least 11 paths, minima and saddles relaxed again with 289 atoms): 21 min on 16 vCPUs (AMD EPYC).", "The learned potential PET-OMat, finite-difference Hessian to precondition DFT's steps, 4 runs (49 atoms): 24 to 32 s each on 4 vCPUs, summing to 1.8 min.", "Our DFT code, r²SCAN single point, 9 runs (49 atoms, 4×4×4 k-mesh): 96 s to 4.6 min each on 16 vCPUs (Intel Xeon), summing to 28 min.", "Together these used 13 vCPU-hours."]}}